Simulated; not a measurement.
{"formula": "Li2BaSrAsP", "space_group": "P3m1", "property": "electric field gradients and quadrupole couplings", "method": {"name": "r²SCAN", "program": "dft", "known_error": "In our tests on 74 crystals, 83 quadrupole couplings of various elements lay typically 10% from the measured ones, and within 25% four times in five, though small ones can be far off."}, "notes": ["The gradients are for atoms at rest. Vzz is the tensor's principal value of largest size. A coupling is the size of eQVzz/h, for the isotope's tabulated quadrupole moment Q (Stone, IAEA, INDC(NDS)-0833, 2021). A site's number counts its element's sites in the structure's order.", "The remaining notes are on the crystal's structure and ground state.", "The gap in r²SCAN is typically 20 to 30% too narrow, by our tests."], "structure": {"cell": {"a": 4.507, "c": 8.418}, "sites": [["Li", "1a", 0, 0, 0], ["Li", "1b", "1/3", "2/3", 0.4518], ["Ba", "1c", "2/3", "1/3", 0.7298], ["Sr", "1c", "2/3", "1/3", 0.2225], ["As", "1a", 0, 0, 0.4618], ["P", "1b", "1/3", "2/3", 0.9909]], "relaxed_in": "r²SCAN", "starting_structure": "a calculated one from the Open Quantum Materials Database"}, "values": {"sites": {"Li1": {"Vzz_1e21_V_per_m2": 0.34, "asymmetry": 0.0, "isotope": "7Li", "quadrupole_coupling_size_MHz": 0.33, "highest_NQR_line_MHz": 0.165}, "Li2": {"Vzz_1e21_V_per_m2": 0.34, "asymmetry": 0.0, "isotope": "7Li", "quadrupole_coupling_size_MHz": 0.325, "highest_NQR_line_MHz": 0.162}, "Ba": {"Vzz_1e21_V_per_m2": -5.38, "asymmetry": 0.0, "isotope": "137Ba", "quadrupole_coupling_size_MHz": 30.7, "highest_NQR_line_MHz": 15.3}, "Sr": {"Vzz_1e21_V_per_m2": -0.75, "asymmetry": 0.0, "isotope": "87Sr", "quadrupole_coupling_size_MHz": 5.55, "highest_NQR_line_MHz": 0.925}, "As": {"Vzz_1e21_V_per_m2": 2.96, "asymmetry": 0.0, "Vzz_axis": "along c", "isotope": "75As", "quadrupole_coupling_size_MHz": 22.3, "highest_NQR_line_MHz": 11.1}, "P": {"Vzz_1e21_V_per_m2": 0.58, "asymmetry": 0.0}}}, "ground_state": {"method": "r²SCAN", "program": "dft", "energy_above_hull_meV_per_atom": 9, "magnetic_order": "none"}, "notes_on_the_results": {"notes": ["By Löwdin's projections, As's p orbital along the axis of Vzz holds 1.42 electrons, and the two across it 1.46 each on average. These counts move charge from anions to cations, so they compare only between sites with like neighbours, and to about 0.03 electron. In our tests an imbalance of under 0.2 electron followed the gradient poorly."]}, "run_times": {"this_property": ["r²SCAN single point with electric field gradients (6 atoms, 320 k-points): 10 s on 4 vCPUs (Intel Xeon).", "r²SCAN single point (6 atoms, 320 k-points): 15 s on 4 vCPUs (Intel Xeon).", "Together these used 1.7 vCPU-minutes."]}}